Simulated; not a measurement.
{"formula": "AgMnO3", "space_group": "P4/mbm", "property": "magnetocrystalline anisotropy and orbital moments", "method": {"name": "r²SCAN with spin–orbit coupling, by second variation with a local stand-in for r²SCAN's exchange–correlation kernel in the spins' response", "program": "dft", "known_error": "On 20 ferromagnetic metals in our tests, given their measured structures and orders, it had the measured easy direction for 15 and the anisotropy constant within a factor of two for 10, but another order can reverse its sign."}, "notes": ["The finest k-mesh has 1,960 points, with 119 empty bands and a smearing of 0.1 eV.", "In the calculated order, spins are opposed in all of the Mn–Mn pairs at 3.61 Å and in none at 3.77 Å. The real crystal's pattern can be another.", "An element's sites are numbered as they come in the structure.", "The remaining notes are on the crystal's structure and ground state.", "r²SCAN+U can choose the wrong magnetic order, or give one to a crystal that really has none."], "caution": "The crystal's structure or ground state is in some doubt; see the notes after the results.", "values": {"anisotropy_constant_MJ_per_m3": null}, "structure": {"cell": {"a": 5.333, "c": 3.614}, "sites": [["Ag", "2c", 0, 0.5, 0.5], ["Mn", "2a", 0, 0, 0], ["O", "2b", 0, 0, 0.5], ["O", "4g", 0.169, 0.669, 0]], "relaxed_in": "r²SCAN+U (U = 1.7 eV on Mn)", "starting_structure": "a calculated one from the Open Quantum Materials Database"}, "ground_state": {"method": "r²SCAN+U", "program": "dft", "energy_above_hull_meV_per_atom": 142, "magnetic_order": "antiferromagnetic"}, "notes_on_the_results": {"notes": ["None of the figures below is given as a value, since it is an oxide or a halide that comes out as a metal, which is often false and then spoils the anisotropy.", "Spin–orbit coupling is added to the collinear state by second variation. In r²SCAN the spin moments within atomic spheres are Mn ±2.37, O2 ±0.03 μB. This calculation leaves out the U, so its moments and gap differ from the ground state's.", "The spins come out lying in the plane at right angles to c. Along c they cost 0.083 meV per magnetic atom more, so K = −0.258 MJ/m³, to within about 0.004 from the k-points and their smearing.", "Orbital moments within atomic spheres, in second variation, with the spins along c and then along a, and positive where parallel to the atom's spin: Mn −0.018 and −0.012; O2 −0.003 and 0.000 μB.", "The remaining notes are on the crystal's structure and ground state.", "The crystal's relaxation began in space group Pnma with 20 atoms in the primitive cell, and ended within 0.03 Å of the higher symmetry of space group P4/mbm.", "Another structure of this formula, one from the Materials Project in space group R-3, lies 84 meV per atom below the crystal.", "The crystal comes out as a metal with its U, which suits insulators: a U favours moments, and an order of charges or orbitals that would open a gap can be missed."]}, "run_times": {"this_property": ["r²SCAN single point with force-theorem magnetic anisotropy, 2 runs (20 atoms, 245 k-points, spin-polarised): 1.7 min and 5.6 min (1,960-point k-mesh for the non-self-consistent bands) on 16 vCPUs (Intel Xeon).", "pymatgen, Ewald sums of magnetic dipoles: 1 s on 4 vCPUs (AMD EPYC).", "Together these used 2.0 vCPU-hours."]}}